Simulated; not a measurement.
{"film": "amorphous InGaZnO₄", "defect": "one H in an oxygen vacancy", "method": "Plane-wave PAW DFT in VASP 6.6.1, with the potentials In_d, Ga_d_GW, Zn, O and H, at 450 eV, in a periodic amorphous cell of about 72 metal atoms, made self-consistent at the one k-point (¼, ¼, ¼). Each run begins with a rough one in PBEsol, which in a charged cell gives a BRMIX warning, as it starts from neutral atoms. Every run is a single point at a structure that r²SCAN relaxed in our DFT code, in a cell that a learned potential had quenched. A defect's structure is a minimum from a search about one site. It needn't be the lowest there, nor its charge the stable one. The cell has one defect for about 100 O, and a uniform background cancels any charge. Its O are matched to the perfect film's by the least movement, which also names any vacant site, and a distance from the defect is from the nearest of that site and its H. r²SCAN and LAK are meta-GGAs, and HSE06 is a screened hybrid. A shift is a core electron's binding energy, as XPS sees it, less its element's mean in the perfect cell. An initial-state shift has no hole, and is that of the depth of r²SCAN's 1s level, for the metals too. A shift with the hole comes from the cost in total energy of taking an electron from one atom's O 1s, In 3d, Ga 2p or Zn 2p shell and out of the cell, while the valence electrons relax, without spin, and the atoms and the other core electrons are held. That cost less the 1s level's depth is set against its mean over eight O, or two atoms of that metal, drawn at random from the perfect cell, and the difference is added to the initial-state shift. A defect's cell is aligned with the perfect one on the levels of the half of the atoms that lie furthest from the defect. The atoms described are any hydroxyl's O, the nearest metal to any H on metal and, where electrons are trapped, the nearby metal or pair of metals whose spheres gain most s electrons in r²SCAN. Beside an H, those must also match the metals that hold the electrons in our DFT code. If that leaves no O or no metal, the most changed one is added, which is that within 4 Å whose 1s level the defect moves most, up or down. In, Ga and Zn count as bonded to O within 2.65, 2.35 and 2.5 Å, and to H within 2.45, 2.2 and 2.25, and H to O within 1.3.", "film's_making": "The film is modelled by 8 cubic, periodic and stoichiometric cells of 168 atoms, with no surface and no hydrogen of their own. A learned potential cooled each from a melt, at 10 K/ps from 1,900 to 700 K, at no pressure. r²SCAN relaxed the cells to zero pressure, though a cube keeps a shear stress of about 1 GPa, and aged them: it put a vacancy (neutral, and +2) or a proton at each O, or a hydride beside each metal atom, relaxed, undid that and relaxed again, and kept any form that was over 0.04 eV lower with no O–O or metal–metal bond. A wider search can still find lower ones. A sputtered or ALD film isn't made so, and its structure may differ.", "known_errors": "An initial-state shift can have the wrong sign beside a defect: in our first 450 or so defects, r²SCAN's hole added 0.4 to 1.0 eV at a hydroxyl, and took 0.3 to 1.0 eV from a metal with trapped electrons, 0.2 ± 0.1 from a hydride's metal and 0.1 ± 0.2 from an O beside a vacancy. Beside a charged defect that was alone, with no free carriers, the shifts would be roughly 0.2 eV higher for each positive charge and lower for each negative one, which can be 100% of them, and that isn't added. The few drawn atoms leave the zero of the shifts with a hole unsure by about 0.04 eV, or 8% of a shift of 0.5 eV. In five defects' cells, a cutoff of 600 eV or four k-points moved r²SCAN's shifts by at most 0.01 eV, or 2% of their mean size. Between gases, such shifts were within about 5% of those of PySCF with all electrons, though each metal had only two or three gases. No larger cell was tried, and no second code has repeated a film.", "lab_check": "Against hydroxyls' measured O 1s shifts in eight crystalline hydroxides and oxyhydroxides, r²SCAN's were 14% (0.16 eV) off on average, mostly too small, which passes our bar of 25%. LAK's and HSE06's were 12% off. In amorphous InGaZnO₄, ZnGa₂O₄ and ZnAl₂O₄, seven separations of O 1s from a metal's line, less the same in that metal's own oxide, were 92% (0.23 eV) off in r²SCAN, which misses that bar, though the sources themselves scatter by 0.1 to 0.3 eV. The shifts of metal–metal bonds in GaSe and InSe had the right sign and were 33% too small, but are too few for a test. No shift at a vacancy or a hydride was checked.", "series": "XPS shifts: single H atoms in oxygen vacancies in amorphous InGaZnO₄", "cell": {"name": "cell 3, site 110", "atoms_with_no_defect": "In24 Ga24 Zn24 O96", "side_Å": 12.92, "film's_density_g/cm³": 5.84}, "charge": "−1", "hydrogen_is": "H on metal", "metals_about_the_vacant_site_in_the_perfect_film": "In2Zn", "atoms_within_4_Å_of_the_defect_or_described_below,_by_their_numbers_in_this_cell,_xyz_in_Å": "the vacant site: 0.16 0.61 -0.50; H 167: 0.00 0.00 0.00; In 6: -0.81 0.31 1.49; In 4: 1.07 -0.56 -1.74; Zn 62: 1.47 2.02 -1.46; O 142: -1.38 -2.12 1.25; O 103: 1.37 3.21 0.05; O 166: -0.13 2.89 -2.31; O 84: 0.08 -2.51 -1.77; O 87: 2.54 0.71 1.68; O 105: 0.04 2.06 2.45; O 120: -1.66 3.14 0.43; In 18: 0.10 -3.27 0.17; O 148: -0.04 -0.70 3.22; O 157: -2.80 0.75 1.59; Ga 47: -0.04 3.45 1.26; O 117: 2.74 -1.79 -1.11; O 77: 0.14 -0.32 -3.85; O 98: 1.81 -2.78 1.28; O 154: -2.37 -0.83 -2.54; Ga 37: -1.52 3.66 -1.31; In 10: -0.64 1.66 -3.87; In 19: 2.03 -1.24 2.75; O 127: 3.02 2.23 -2.63", "about_this_form": ["A wider search in r²SCAN has since found a lower form at this site and charge.", "In r²SCAN this form's highest filled level lies over the conduction edge or within 0.3 eV of it, so in a larger cell the band may take its electrons.", "Its H is bonded as at charge +1, and metals nearby trap the two further electrons. Except in Ga-rich films with no In, such forms nearly always lie over their site's form at +1 in HSE06, even with the Fermi level at the conduction edge.", "The film doesn't go back once this defect is undone, so its changes include a lasting rearrangement."], "atoms": [{"line": "O 1s of atom 154", "is": "the most changed O within 4 Å", "neighbours_(and_how_many_O_each_metal_has)": "Ga at 1.76 Å (4 O), In at 1.99 Å (4 O)", "from_the_defect_Å": 3.55, "in_the_perfect_film": "Ga at 1.80 Å (4 O), In at 2.08 Å (5 O), In at 2.12 Å (5 O)", "moved_from_there_Å": 0.48, "initial-state_shift_in_r²SCAN_eV": -0.98, "of_which_the_change_from_the_perfect_film_eV": -0.97, "shift_with_the_hole_eV": {"r²SCAN": -0.93, "LAK": -0.91, "HSE06": -0.95}}, {"line": "In 3d of atom 6", "is": "the nearest metal to an H on metal", "neighbours": "O at 2.04, 2.14, 2.17 and 2.51 Å; H at 1.72 Å; nearest metal Zn at 3.09 Å", "from_the_defect_Å": 1.72, "in_the_perfect_film": "O at 2.07, 2.07, 2.08, 2.19 and 2.37 Å; nearest metal In at 3.21 Å", "moved_from_there_Å": 0.2, "initial-state_shift_in_r²SCAN_eV": -0.01, "of_which_the_change_from_the_perfect_film_eV": 0.23, "shift_with_the_hole_eV": {"r²SCAN": -0.35, "LAK": -0.35, "HSE06": -0.39}}, {"line": "In 3d of atom 4", "is": "a metal with a share of the trapped electrons", "neighbours": "O at 2.16, 2.18 and 2.32 Å; H at 2.12 Å; nearest metal Zn at 2.63 Å", "from_the_defect_Å": 1.94, "in_the_perfect_film": "O at 2.03, 2.05, 2.08, 2.20 and 2.24 Å; nearest metal In at 3.07 Å", "moved_from_there_Å": 1.75, "s_electrons_gained_in_r²SCAN": 0.23, "initial-state_shift_in_r²SCAN_eV": 0.15, "of_which_the_change_from_the_perfect_film_eV": 0.28, "shift_with_the_hole_eV": {"r²SCAN": -0.45, "LAK": -0.47, "HSE06": -0.5}}, {"line": "Zn 2p of atom 62", "is": "a metal with a share of the trapped electrons", "neighbours": "O at 1.92, 1.96 and 2.01 Å; nearest metal In at 2.63 Å", "from_the_defect_Å": 2.15, "in_the_perfect_film": "O at 1.91, 1.96, 1.97 and 2.02 Å; nearest metal Ga at 3.23 Å", "moved_from_there_Å": 0.23, "s_electrons_gained_in_r²SCAN": 0.07, "initial-state_shift_in_r²SCAN_eV": 0.09, "of_which_the_change_from_the_perfect_film_eV": 0.51, "shift_with_the_hole_eV": {"r²SCAN": -0.49, "LAK": -0.58, "HSE06": -0.54}}], "other_atoms_within_4_Å": {"columns": "the atom (and its neighbours), its distance from the defect in Å, its initial-state shift in r²SCAN, and the change in that from the perfect film, in eV", "rows": ["O 142 (In2GaZn, was In3Ga) 2.83 0.07 -0.05", "O 103 (InGaZn) 2.92 -0.32 0.17", "O 166 (In2GaZn) 2.92 0.03 -0.13", "O 84 (In2Ga) 3.07 -0.16 0.48", "O 87 (In2Ga) 3.13 -0.13 -0.20", "O 105 (In2GaZn) 3.20 -0.37 -0.30", "O 120 (InGa2) 3.25 0.06 -0.07", "In 18 (5 O, was 6 O) 3.27 0.14 0.20", "O 148 (In3Zn, was In2Zn) 3.29 0.06 0.32", "O 157 (In2Ga) 3.31 -0.42 0.07", "Ga 47 (4 O) 3.35 -0.29 -0.03", "O 117 (In2Ga) 3.45 -0.28 0.21", "O 77 (In3Zn) 3.48 0.05 -0.35", "O 98 (In2Ga, was In2GaZn) 3.55 0.03 0.06", "Ga 37 (4 O) 3.57 -0.21 -0.16", "In 10 (4 O, was 5 O) 3.62 -0.09 -0.16", "In 19 (6 O) 3.64 0.14 0.14", "O 127 (GaZn2) 3.92 -0.15 -0.38"]}, "initial-state_shifts_in_r²SCAN_of_the_cell's_95_O": {"mean_change_from_the_perfect_film_of_the_14_within_4_Å_eV": -0.08, "greatest_eV": {"here": 0.88, "at_the_same_sites_in_the_perfect_film": 1.0}, "number_over_+0.8_eV": {"here": 3, "at_the_same_sites_in_the_perfect_film": 2}}, "rough_addition_to_the_shifts_beside_the_defect_if_it_were_alone,_with_no_background_or_free_carriers,_as_a_point_charge_in_the_film's_calculated_static_permittivity_eV": -0.2, "mean_seconds_for_one_hole_on_16_vCPUs,_with_the_last_two_starting_from_r²SCAN's_orbitals": {"the start in PBEsol": 243, "r²SCAN": 428, "LAK": 474, "HSE06": 2487}, "run_times": ["r²SCAN ground state, with core levels and field gradients, in VASP, 2 runs (168 atoms): 440 to 888 s each on 16 vCPUs (AMD EPYC).", "single points with a core hole in r²SCAN, then LAK, then HSE06, in VASP, 4 runs (168 atoms): 2,777 to 4,622 s each on 16 vCPUs (AMD EPYC, Intel Xeon).", "LAK ground state, with core levels and field gradients, in VASP (168 atoms): 596 s on 16 vCPUs (Intel Xeon).", "HSE06 ground state, with core levels and field gradients, in VASP (168 atoms): 3,193 s on 16 vCPUs (AMD EPYC)."]}